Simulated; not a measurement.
{"material": "amorphous SiO₂/largely crystalline HfO₂ with an oxide layer of 75% Sr and 25% Ca", "family": "dipole layers between amorphous silica and largely crystalline hafnia", "design": {"dopant": "Sr", "codopant": "Ca", "share": 25}, "added_cations_1e14_per_cm2": {"Ca": 1.81, "Sr": 5.44}, "method": "Learned potentials made this structure. NEP89 quenched the two films, and PET-MAD relaxed them, and then, with every mass set to 25 u, melted the middle of the stack at 5000 K, held it at 3200 K for 4.5 ps, cooled it to 1400 K in 9 ps and then to 100 K, and relaxed it. r²SCAN at 500 eV (PAW, Γ point, dipole correction) then relaxed it for up to 12 steps, towards 0.12 eV/Å. Atoms tagged 0 stayed where the potentials put them, and those tagged 2 moved as one body. The undoped stacks' and crystalline oxides' values were calculated beforehand in the DFT code, with the same PAW files. A threshold shift is the vacuum step of a blank, which is the same stack with a layer of HfO₂, less this stack's.", "check_against_measurements": "This method missed its check: for six elements, differences between mean shifts were 0.32 V off, where 0.25 was allowed and predicting no change gives 0.44. That supports a large change's direction, and not its size. The other quantities are unchecked. No measured shift was compared for Ca. Measured with Sr alone, in other stacks: the most negative of five caps of unknown dose (Kirsch et al., Applied Physics Letters, 2008), whose shifts were 0.25 to 0.6 V in size (Sivasubramani et al., VLSI Symposium 2007).", "limits": "There is no silicon channel, gate metal or fixed charge, and the layer was put at the interface by hand. The potentials have no explicit long-range electrostatics. PET-MAD's energies favour large dipoles more than r²SCAN's do, so it probably exaggerates differences between layers. The slab's free faces can set its gap. The melt's height is fixed by an assumed volume for each oxide, which the added thickness mostly repeats.", "note": "This is one small glass. Its step scatters from glass to glass by 0.6 to 1.2 V, depending on the layer, so only the mean of many is a prediction. A state's shares are as the DFT code divides it among the atoms, and another division would give other shares.", "zero_of_the_shifts": "The blank only adds HfO₂ to HfO₂, which should shift nothing, yet its vacuum step lies 0.26 ± 0.05 V from that of the stack with no layer, for an unknown cause. So the zero of these shifts is unsure by about that much, and those from the blank were mostly more negative than the measured ones.", "threshold_shift_of_all_cells_V": {"mean": -1.085, "standard_error": 0.088, "cells": 127, "mean_from_the_stack_with_no_layer": -0.816}, "r2SCAN": {"vacuum_step_hafnia_less_silica_eV": -0.114, "slab_gap_eV": 3.68, "highest_filled_state_shares": {"O": 0.93, "Si": 0.0, "Hf": 0.02, "Sr": 0.03, "Ca": 0.02}, "lowest_empty_state_shares": {"O": 0.69, "Si": 0.2, "Hf": 0.02, "Sr": 0.07, "Ca": 0.02}, "threshold_shift_V": -1.431, "largest_force_left_eV_per_angstrom": 0.077, "dopants": {"Ca": {"effective_coordination_number": 4.76, "oxygen_bond_angstrom": 2.289, "share_of_its_oxygens_on_Si": 0.38, "share_of_its_oxygens_on_Hf": 0.75}, "Sr": {"effective_coordination_number": 5.38, "oxygen_bond_angstrom": 2.533, "share_of_its_oxygens_on_Si": 0.43, "share_of_its_oxygens_on_Hf": 0.57}}, "Si_O_Si_bridges": 44, "oxygens_on_one_Si": 8, "O_O_bonds": 0}, "structure_from_the_learned_potentials": {"cell_angstrom": [10.5, 10.5, 29.0], "elements": "O Si Si Si O O O Si O O O O O O O Si O O Si Si O O Si O O Si O O Si O Si O Si O Si O O O Si O O O O O Si Si O O O Si O O O O Si O O Si O O O O O Si O Si O Si Si Si O O O O O Hf O Hf O O Hf Hf Hf Hf Hf O O O Hf O O O O Hf O Hf O O O O O O O O O O O O O Hf O Hf Hf O Hf Hf O O O O Hf Hf O O O Hf O O Hf O Hf Hf Hf O O O Hf O O O O Hf O O O O Sr Sr O O O Ca Sr Sr Ca O O Sr O Sr", "tags": "1110101001101010110001001000111010000111111011110110101010000101001110101111211111112121212222212212122212221221222111112111222111222211221221211111111111111111", "positions_angstrom": [[1.82, 8.738, 12.693], [4.838, 9.364, 11.768], [2.242, 8.423, 11.205], [6.634, 8.382, 7.452], [7.799, 1.597, 13.123], [3.826, 2.789, 8.767], [4.667, 8.068, 12.731], [9.465, 2.589, 8.22], [0.504, 2.255, 7.756], [8.656, 6.283, 13.184], [0.904, 8.563, 10.222], [0.215, 10.23, 7.714], [6.422, 9.392, 11.3], [9.564, 5.928, 6.033], [4.524, 0.194, 12.643], [0.152, 10.073, 6.078], [1.469, 5.144, 12.691], [6.888, 3.16, 11.038], [8.408, 1.641, 5.783], [4.251, 2.934, 7.228], [5.741, 6.997, 7.454], [6.736, 8.858, 14.143], [5.97, 5.375, 7.375], [7.142, 5.053, 6.311], [6.801, 5.692, 11.385], [5.689, 0.572, 6.045], [8.088, 7.968, 6.909], [10.138, 7.206, 8.343], [9.891, 1.086, 10.581], [2.675, 6.834, 10.966], [6.2, 4.537, 10.408], [8.391, 1.663, 7.418], [3.455, 3.405, 10.219], [6.766, 9.087, 8.894], [2.854, 0.858, 6.091], [1.548, 0.157, 5.419], [4.211, 0.313, 5.375], [0.869, 0.808, 9.929], [10.223, 7.497, 9.916], [5.272, 2.597, 13.076], [4.615, 4.45, 10.655], [8.692, 0.003, 10.404], [2.088, 4.292, 10.236], [4.683, 4.481, 6.928], [7.653, 9.237, 10.245], [5.531, 7.835, 14.107], [5.03, 0.868, 16.216], [9.355, 2.44, 9.82], [3.076, 2.492, 6.166], [6.789, 2.763, 12.645], [0.158, 6.07, 10.629], [6.43, 4.784, 8.811], [8.733, 7.998, 10.463], [9.149, 4.119, 7.824], [7.197, 5.694, 12.993], [2.651, 0.53, 7.701], [3.615, 9.215, 10.688], [9.586, 7.378, 6.81], [9.504, 0.503, 5.385], [8.792, 3.213, 5.384], [6.974, 1.133, 5.194], [3.4, 2.185, 11.264], [6.045, 9.573, 6.54], [3.928, 1.719, 12.738], [5.433, 1.809, 7.082], [8.686, 4.574, 6.33], [10.137, 1.591, 12.084], [9.412, 1.488, 13.579], [1.691, 5.589, 11.17], [1.196, 0.878, 8.335], [7.361, 4.094, 13.425], [10.424, 8.464, 5.912], [8.421, 2.634, 20.121], [1.401, 10.283, 19.909], [8.413, 0.988, 16.563], [8.441, 6.534, 18.412], [10.162, 1.25, 21.99], [1.479, 1.237, 18.471], [4.827, 5.039, 19.357], [8.419, 5.137, 19.903], [4.907, 1.453, 18.017], [10.178, 3.984, 19.573], [10.217, 9.098, 19.71], [6.776, 9.032, 19.68], [6.662, 5.029, 23.379], [2.89, 7.693, 18.089], [4.913, 8.981, 23.743], [6.744, 2.636, 18.086], [4.913, 7.613, 22.273], [9.93, 5.21, 17.806], [3.157, 3.778, 21.793], [6.661, 6.496, 21.984], [10.165, 3.778, 21.796], [10.161, 5.027, 23.382], [3.159, 1.249, 21.988], [8.409, 1.222, 18.558], [4.908, 3.731, 23.744], [1.414, 8.977, 23.745], [8.47, 10.255, 19.95], [10.16, 6.497, 21.988], [4.913, 8.216, 20.081], [1.413, 3.73, 23.756], [1.41, 0.92, 23.805], [8.411, 0.924, 23.804], [6.406, 0.13, 18.544], [8.408, 6.175, 23.802], [6.668, 3.776, 21.796], [4.912, 0.922, 23.797], [4.917, 2.562, 20.102], [4.912, 2.363, 22.272], [6.669, 9.026, 21.79], [10.241, 9.949, 16.157], [1.411, 7.612, 22.27], [1.41, 6.174, 23.803], [8.412, 7.614, 22.271], [3.011, 8.943, 19.642], [6.047, 6.266, 13.965], [8.814, 8.661, 15.916], [1.42, 2.623, 20.126], [1.352, 7.776, 20.192], [10.161, 10.274, 23.376], [3.235, 3.873, 19.687], [4.508, 7.917, 15.34], [7.046, 5.214, 17.734], [3.163, 6.498, 21.988], [6.664, 10.277, 23.375], [10.164, 9.026, 21.789], [1.173, 8.686, 15.706], [6.648, 4.039, 19.541], [8.422, 7.758, 20.142], [1.411, 2.365, 22.279], [8.413, 2.367, 22.277], [3.16, 10.274, 23.375], [8.416, 3.732, 23.754], [10.158, 7.76, 18.156], [3.431, 0.124, 18.534], [3.16, 5.026, 23.38], [6.665, 1.248, 21.985], [10.199, 10.481, 18.173], [4.913, 6.174, 23.806], [8.415, 8.98, 23.746], [1.274, 6.489, 17.843], [3.161, 9.026, 21.788], [1.966, 5.57, 16.272], [9.867, 2.83, 14.346], [9.786, 0.074, 14.186], [3.101, 10.211, 15.205], [4.96, 6.592, 17.441], [6.931, 7.951, 17.998], [1.392, 0.977, 16.474], [2.864, 1.848, 13.888], [6.864, 9.818, 16.216], [1.689, 3.193, 15.486], [9.784, 4.258, 12.226], [8.894, 8.456, 13.753], [3.114, 2.719, 18.007], [1.579, 5.069, 19.29], [2.258, 7.011, 14.322], [10.146, 2.542, 18.188], [8.263, 3.507, 16.235]]}, "structure_after_r2SCAN": {"cell_angstrom": [10.5, 10.5, 29.0], "elements": "O Si Si Si O O O Si O O O O O O O Si O O Si Si O O Si O O Si O O Si O Si O Si O Si O O O Si O O O O O Si Si O O O Si O O O O Si O O Si O O O O O Si O Si O Si Si Si O O O O O Hf O Hf O O Hf Hf Hf Hf Hf O O O Hf O O O O Hf O Hf O O O O O O O O O O O O O Hf O Hf Hf O Hf Hf O O O O Hf Hf O O O Hf O O Hf O Hf Hf Hf O O O Hf O O O O Hf O O O O Sr Sr O O O Ca Sr Sr Ca O O Sr O Sr", "tags": "1110101001101010110001001000111010000111111011110110101010000101001110101111211111112121212222212212122212221221222111112111222111222211221221211111111111111111", "positions_angstrom": [[1.94, 8.605, 12.709], [4.836, 9.296, 11.732], [2.274, 8.346, 11.189], [6.634, 8.382, 7.452], [7.785, 1.491, 13.032], [3.826, 2.789, 8.767], [4.696, 7.947, 12.619], [9.465, 2.589, 8.22], [0.504, 2.255, 7.756], [8.653, 6.166, 13.159], [0.881, 8.538, 10.276], [0.215, 10.23, 7.714], [6.431, 9.396, 11.294], [9.564, 5.928, 6.033], [4.469, 0.107, 12.614], [0.152, 10.073, 6.078], [1.486, 5.125, 12.642], [6.813, 3.071, 10.978], [8.408, 1.641, 5.783], [4.251, 2.934, 7.228], [5.741, 6.997, 7.454], [6.669, 8.695, 14.109], [5.97, 5.375, 7.375], [7.142, 5.053, 6.311], [6.814, 5.622, 11.355], [5.689, 0.572, 6.045], [8.088, 7.968, 6.909], [10.138, 7.206, 8.343], [9.901, 1.057, 10.564], [2.662, 6.773, 10.83], [6.173, 4.487, 10.393], [8.391, 1.663, 7.418], [3.438, 3.379, 10.225], [6.766, 9.087, 8.894], [2.854, 0.858, 6.091], [1.548, 0.157, 5.419], [4.211, 0.313, 5.375], [0.887, 0.798, 9.922], [10.212, 7.473, 9.927], [5.266, 2.494, 13.069], [4.586, 4.44, 10.649], [8.708, -0.022, 10.364], [2.048, 4.227, 10.212], [4.683, 4.481, 6.928], [7.654, 9.224, 10.244], [5.469, 7.667, 14.037], [4.932, 0.532, 16.199], [9.365, 2.421, 9.819], [3.076, 2.492, 6.166], [6.768, 2.664, 12.583], [0.13, 6.034, 10.615], [6.43, 4.784, 8.811], [8.715, 7.97, 10.457], [9.149, 4.119, 7.824], [7.198, 5.576, 12.96], [2.651, 0.53, 7.701], [3.624, 9.153, 10.635], [9.586, 7.378, 6.81], [9.504, 0.503, 5.385], [8.792, 3.213, 5.384], [6.974, 1.133, 5.194], [3.392, 2.152, 11.261], [6.045, 9.573, 6.54], [3.905, 1.645, 12.73], [5.433, 1.809, 7.082], [8.686, 4.574, 6.33], [10.152, 1.52, 12.075], [9.378, 1.36, 13.539], [1.673, 5.552, 11.114], [1.196, 0.878, 8.335], [7.371, 3.977, 13.358], [10.424, 8.464, 5.912], [8.327, 2.232, 20.104], [1.314, 9.872, 19.898], [8.34, 0.69, 16.543], [8.359, 6.153, 18.396], [10.08, 0.83, 21.962], [1.418, 0.849, 18.48], [4.735, 4.664, 19.322], [8.33, 4.74, 19.885], [4.825, 1.096, 18.0], [10.089, 3.588, 19.575], [10.13, 8.712, 19.675], [6.695, 8.647, 19.65], [6.58, 4.609, 23.35], [2.817, 7.347, 18.06], [4.831, 8.561, 23.714], [6.66, 2.274, 18.07], [4.832, 7.193, 22.244], [9.861, 4.832, 17.808], [3.076, 3.358, 21.764], [6.58, 6.076, 21.956], [10.083, 3.358, 21.767], [10.08, 4.607, 23.353], [3.078, 0.829, 21.959], [8.321, 0.85, 18.554], [4.827, 3.312, 23.715], [1.333, 8.557, 23.716], [8.394, 9.858, 19.915], [10.079, 6.077, 21.96], [4.841, 7.822, 20.034], [1.332, 3.311, 23.727], [1.329, 0.5, 23.777], [8.33, 0.504, 23.776], [6.317, -0.237, 18.536], [8.326, 5.755, 23.774], [6.587, 3.356, 21.767], [4.831, 0.502, 23.769], [4.834, 2.178, 20.074], [4.83, 1.943, 22.243], [6.587, 8.606, 21.761], [10.163, 9.758, 16.107], [1.329, 7.192, 22.241], [1.329, 5.754, 23.774], [8.331, 7.194, 22.242], [2.942, 8.567, 19.62], [6.011, 6.108, 13.904], [8.762, 8.446, 15.836], [1.348, 2.202, 20.1], [1.27, 7.353, 20.13], [10.08, 9.854, 23.347], [3.168, 3.486, 19.678], [4.428, 7.701, 15.258], [6.954, 4.858, 17.714], [3.082, 6.078, 21.96], [6.582, 9.858, 23.346], [10.082, 8.607, 21.76], [1.092, 8.538, 15.59], [6.552, 3.659, 19.531], [8.333, 7.357, 20.113], [1.329, 1.945, 22.25], [8.332, 1.947, 22.248], [3.079, 9.854, 23.346], [8.335, 3.312, 23.725], [10.071, 7.384, 18.116], [3.356, -0.227, 18.56], [3.079, 4.606, 23.351], [6.584, 0.828, 21.956], [10.131, 10.128, 18.157], [4.832, 5.754, 23.777], [8.333, 8.561, 23.717], [1.198, 6.126, 17.961], [3.079, 8.606, 21.759], [1.922, 5.296, 16.343], [9.823, 2.669, 14.363], [9.721, -0.069, 14.121], [2.998, 10.016, 15.035], [4.88, 6.267, 17.394], [6.881, 7.601, 17.948], [1.317, 0.714, 16.46], [2.837, 1.763, 13.878], [6.775, 9.499, 16.219], [1.663, 2.946, 15.621], [9.84, 4.171, 12.303], [8.819, 8.333, 13.694], [3.041, 2.367, 17.98], [1.487, 4.656, 19.338], [2.165, 6.804, 14.405], [10.052, 2.18, 18.179], [8.222, 3.185, 16.274]]}, "run_times": ["melt and quench of 2 cells with the learned potential PET-MAD, 64 runs (160 atoms): 2,532 to 5,174 s each on 4 vCPUs (AMD EPYC, Intel Xeon).", "r²SCAN relaxation, 127 runs (160 atoms): 103 to 1,049 s each on 16 vCPUs (AMD EPYC, Intel Xeon).", "HSE06 single point, 4 runs (160 atoms): 415 to 643 s each on 16 vCPUs (AMD EPYC)."]}